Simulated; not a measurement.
{"formula": "Ga(OH)3", "space_group": "R-3", "property": "spin–orbit splittings at the band edges", "method": {"name": "r²SCAN with spin–orbit coupling", "program": "dft", "known_error": "In our tests on 11 semiconductors with no atom heavier than tellurium, r²SCAN's split-off energies were typically 5% under the measured ones (in Carrier and Wei, arXiv:cond-mat/0403409), while its gaps are usually too narrow, and its spin splittings have had only one test against measurement (Sakano et al., arXiv:1205.3005)."}, "notes": ["The bands, and so the gap, were made self-consistent with spin–orbit coupling, with no atom moved.", "The crystal has an inversion, which with time reversal keeps every level twofold, so no band's spins are split.", "Coordinates of k are in the reciprocal axes of the conventional cell.", "The remaining notes are on the crystal's structure and ground state.", "The gap in r²SCAN is typically 20 to 30% too narrow, by our tests."], "values": {"r²SCAN_gap_without_the_coupling_eV": 4.92, "r²SCAN_gap_with_the_coupling_eV": 4.92, "valence_top_at": "near k = (0.33, 0.22, 0.44)", "conduction_bottom_at": "Γ", "valence_spin_splitting_meV": 0, "valence_spin_splitting_coefficient_α_eV_Å": 0, "conduction_spin_splitting_meV": 0, "conduction_spin_splitting_coefficient_α_eV_Å": 0}, "structure": {"cell": {"a": 10.582, "c": 6.396}, "sites": [["Ga", "3a", 0, 0, 0], ["Ga", "9e", 0.5, 0, 0], ["O", "18f", 0.0168, 0.1622, 0.1773], ["O", "18f", 0.0477, 0.2719, 0.5888], ["H", "18f", 0.0269, 0.6047, 0.6572], ["H", "18f", 0.069, 0.8851, 0.7292]], "relaxed_in": "r²SCAN", "starting_structure": "a calculated one from the Materials Project"}, "ground_state": {"method": "r²SCAN", "program": "dft", "energy_above_hull_meV_per_atom": 0, "magnetic_order": "none"}, "notes_on_the_results": {"notes": ["Without the coupling, neither edge is a threefold level that lies clear of the other bands, so no split-off energy is given."]}, "run_times": {"this_property": ["r²SCAN+SOC single point with band energies (28 atoms, 54 k-points, with a search for the band edges over many further k-points): 13 s on 16 vCPUs (Intel Xeon)."]}}